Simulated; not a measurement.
{"formula": "Sc3IrC4", "space_group": "Immm", "property": "vacancy", "of": {"defect": "Sc vacancy", "site": ["Sc", "2a", 0, 0, 0], "charge": 0}, "method": {"name": "r²SCAN supercell, relaxed in a fixed cell", "program": "dft", "known_error": "In 25 pure metals the vacancy's energy was 0.3 eV from the measured one on average and up to 1.1 eV off; no alloy or metallic compound was checked, and of magnetic compounds only two oxides, whose O vacancies were 0.3 and 0.9 eV too high."}, "notes": ["It is in a supercell of 72 atoms that repeats every 10.3 Å.", "In the compound the chemical potential of Sc is at most its element's, and wherever it is lower, the vacancy costs less by as much.", "An element's sites are numbered in the order in which the structure lists them.", "The values leave out spin–orbit coupling.", "The remaining notes are on the crystal's structure and ground state.", "A measured crystal that otherwise matches it is reported with a distortion to a lower symmetry, which the calculated one lacks."], "structure": {"cell": {"a": 3.447, "b": 4.432, "c": 12.187}, "sites": [["Sc", "2a", 0, 0, 0], ["Sc", "4j", 0.5, 0, 0.3094], ["Ir", "2c", 0.5, 0.5, 0], ["C", "8l", 0, 0.3364, 0.3722]], "relaxed_in": "r²SCAN", "starting_structure": "a calculated one from the Materials Project"}, "values": {"formation_energy_with_its_atom_put_in_its_element_eV": 3.95, "the_same_with_no_atom_moved_eV": 4.46, "element_as": "hcp Sc (space group P6_3/mmc, ferromagnetic in r²SCAN, unlike the real metal; the moments lower that metal by about 40 meV per Sc atom)", "change_of_net_moment_muB": 0.0}, "ground_state": {"method": "r²SCAN", "program": "dft", "energy_above_hull_meV_per_atom": 0, "magnetic_order": "none"}, "notes_on_the_results": {"notes": ["Of the sites that DFT relaxed, the cheapest is Sc1.", "Relaxing moves the nearest atoms: 8 C by 0.02 Å inwards; 4 Ir by 0.12 Å inwards.", "A learned potential (PET-OMat) gave DFT its first guesses, and found no other low minimum by pushing the atoms around this vacancy. Also relaxed: Sc2, 0.40 eV higher (its largest move is Sc's 0.24 Å). That comparison is only on the relaxation's coarser k-points."]}, "run_times": {"this_property": ["The learned potential PET-OMat, relaxations of a supercell with a vacancy (71 atoms, 2 defect positions): 71 s on 16 vCPUs (AMD EPYC).", "r²SCAN relaxation in a fixed cell, 3 runs (3×3×3 k-mesh): from 28 s (72 atoms, 5 steps) to 58 s (71 atoms, 9 steps) on 16 vCPUs (AMD EPYC), summing to 2.0 min.", "r²SCAN single point, 8 runs: from 16 s (71 atoms, 3×3×3 k-mesh) to 71 s (71 atoms, 192 k-points) on 16 vCPUs (AMD EPYC), summing to 5.2 min.", "r²SCAN single point (8 atoms, 243 k-points): 6 s on 4 vCPUs (AMD EPYC).", "Together these used 2.2 vCPU-hours.", "Its runs, timed or not, include those on the perfect crystal, but not any shared ones behind its element's energy."]}}